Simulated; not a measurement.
{"formula": "ZnBeTe2", "space_group": "Cm", "property": "relaxed structure and formation energy", "method": {"name": "r²SCAN+rVV10", "program": "our DFT code", "known_error": "On compounds with a large volume per atom in our tests, it missed measured formation enthalpies by 0.06 eV per atom and volumes by 1.7% on average. Its competing phases and elements may have used any of our builds. Put on one zero, their energies agreed within 0.13 meV per atom in nine of ten, but about one magnetic run in fifty ended in another state."}, "notes": ["A learned potential took the relaxation's first steps, and DFT finished it. No distortion of lower symmetry was looked for, except any that an order of spins or orbitals brings, so the crystal may be unstable against one.", "The values with spin–orbit coupling rest on a further run, with no atom moved. All the others leave it out. In our tests on six compounds, our DFT code and VASP differed by 0.01 eV per atom on average in the coupling's effect on the formation energy.", "The hull is built from a list of measured and predicted phases of these elements, in the same method. Most of those were relaxed by a learned potential and then loosely by DFT, which in a few left the potential's cell as it was.", "A label such as Zn1 counts that element's sites, in the structure's order.", "The formation energy is relative to hcp Zn, hcp Be and trigonal Te.", "Our list of phases has no other structure of this formula, so none was compared.", "The gap in r²SCAN+rVV10 is typically 20 to 30% too narrow, by our tests.", "With spin–orbit coupling a gap in r²SCAN+rVV10 is usually too narrow, so it needn't be nearer the real one than the gap without."], "values": {"formation_energy_eV_per_atom": -0.485, "energy_above_hull_meV_per_atom": 12, "cohesive_energy_eV_per_atom": 3.13, "band_gap_eV": 2.31, "gap_is_direct": false, "least_direct_gap_eV": 2.56, "density_g_per_cm3": 5.45, "volume_Å3_per_atom": 25.12, "magnetic_order": "none", "formation_energy_with_spin_orbit_eV_per_atom": -0.475, "band_gap_with_spin_orbit_eV": 2.05, "least_direct_gap_with_spin_orbit_eV": 2.34, "dimensions_of_bonding": 3, "is_polar": true, "nearest_neighbours_Å": {"Be–Te": 2.43, "Zn–Te": 2.61}, "neighbours": {"Zn1 and Zn2": "4 Te at 2.61 to 2.63 Å [ZnTe₄ tetrahedron, angles 105 to 112°]", "Be1 and Be2": "4 Te at 2.43 to 2.48 Å [BeTe₄ tetrahedron, angles 107 to 114°]", "Te1 and Te3": "2 Be at 2.45 to 2.47 Å and 2 Zn at 2.61 to 2.62 Å", "Te2": "1 Be at 2.43 Å and 3 Zn (2 at 2.61 and 1 at 2.62 Å)", "Te4": "3 Be (1 at 2.45 and 2 at 2.48 Å) and 1 Zn at 2.63 Å"}, "lowest_mixture_of_other_formulas": [{"formula": "BeTe", "space_group": "F-43m", "share_of_atoms": 0.5, "formation_energy_eV_per_atom": -0.461, "structure_is_from": "the Materials Project"}, {"formula": "ZnTe", "space_group": "F-43m", "share_of_atoms": 0.5, "formation_energy_eV_per_atom": -0.534, "structure_is_from": "the Materials Project"}], "energy_above_that_mixture_meV_per_atom": 12}, "structure": {"cell": {"a": 13.708, "b": 4.135, "c": 7.194, "beta": 99.76}, "sites": [["Zn", "2a", 0, 0, 0], ["Zn", "2a", 0.2452, 0, 0.7389], ["Be", "2a", 0.4945, 0, 0.4875], ["Be", "2a", 0.7491, 0, 0.249], ["Te", "2a", 0.1941, 0, 0.074], ["Te", "2a", 0.439, 0, 0.7916], ["Te", "2a", 0.6757, 0, 0.5368], ["Te", "2a", 0.9306, 0, 0.3193]], "relaxed_in": "r²SCAN+rVV10", "before_relaxation": {"source": "a calculated one from the Alexandria database", "space_group": "Cm", "cell": {"a": 13.847, "b": 4.174, "c": 7.282, "beta": 99.67}, "sites": [["Zn", "2a", 0, 0, 0], ["Zn", "2a", 0.2445, 0, 0.7379], ["Be", "2a", 0.4937, 0, 0.4866], ["Be", "2a", 0.7489, 0, 0.2495], ["Te", "2a", 0.1948, 0, 0.0756], ["Te", "2a", 0.439, 0, 0.7892], ["Te", "2a", 0.6742, 0, 0.5338], ["Te", "2a", 0.9297, 0, 0.32]]}}, "notes_on_the_results": {"notes": ["Through its 4 Te, each Zn shares corners with 5 Zn (Zn–Te–Zn 103 to 108°) and 7 Be. Through its 4 Te, each Be shares corners with 7 Zn and 5 Be (Be–Te–Be 111 to 115°).", "No moments survive from a start with parallel spins.", "The band gap is indirect, from Γ to a point near k = (0.66, 0.46, −0.54). The least direct gap lies at a point near k = (0.74, 0, −0.18). Here k is in the reciprocal axes of the conventional cell."]}, "run_times": {"relaxation_and_ground_state": ["The learned potential PET-MAD, first guess at the structure, which DFT may not use (8 atoms): 17 s on 4 vCPUs (AMD EPYC).", "Our DFT code, r²SCAN+rVV10 single point, 3 runs (8 atoms): from 11 s (36 k-points) to 18 s (192 k-points) on 4 vCPUs (AMD EPYC), summing to 45 s.", "Our DFT code, r²SCAN+rVV10 relaxation (8 atoms, 48 k-points, 4 steps): 16 s on 4 vCPUs (AMD EPYC).", "Our DFT code, r²SCAN+rVV10 single point with band energies (8 atoms, 60 k-points, bands at 108 k-points): 10 s on 16 vCPUs (AMD EPYC).", "Our DFT code, r²SCAN+rVV10 single point with band energies, 3 runs (8 atoms, 60 k-points): from 12 s (bands at 25 k-points) to 26 s (bands at 60 k-points) on 4 vCPUs (AMD EPYC), summing to 55 s.", "Our DFT code, r²SCAN+rVV10+SOC single point with band energies, 2 runs (8 atoms, 36 k-points): 9 s (bands at 14 k-points) and 16 s (with a search for the band edges over many further k-points) on 16 vCPUs (AMD EPYC).", "Together these used 18 vCPU-minutes."]}}